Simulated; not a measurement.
{"series": "The residual resistivity of Cu (fcc) with Br on sites of Cu", "what_changes": "their number", "about": "These values are gathered from the members' own records, and the series may have further members that aren't given here. A pair of members is compared in the methods that have both. The methods disagree on it if two put it in opposite orders, each by more than any stated margin, and it's otherwise too close to tell if one is within that margin. Signs are counted likewise. A percentage is null where the mean size is within the margin. Agreement between methods doesn't show that they're right.", "quantities": [{"quantity": "the residual resistivity, in µΩ·cm", "methods_and_checks": ["The Kubo–Greenwood formula on plane-wave DFT in VASP, with our own extrapolation from an added scattering rate η to none, in three random supercells of about 200 sites, with their atoms at rest after relaxations by a learned potential and then PBEsol. The cells' scatter leaves a value unsure by several per cent or more, in all the methods alike, so close members' order is unsure. We didn't calculate whether a crystal would hold so much disorder. We compared about 680 of our results with about 3 defects for each 100 sites, in PBEsol, with the dilute limit by another method and program, which they needn't match exactly. In hosts with ample carriers, about 530 defects with no spin gave a median of 0.99 times that limit, with four fifths between 0.78 and 1.22 times, and all between 0.3 and 2.5. Another 70 weak scatterers, whose limit is under 5 µΩ·cm, gave 0.8 to 2.3 times, and 34 that were run with spin 0.2 to 1.9. In semimetals and other hosts with few carriers, 46 gave 0.1 to 3.3 times. That leaves out the cases that we call unresolved and ten whose guests lay in another place, and no larger amount was compared. The functionals share these errors, so their spread is no bound on them. This method narrowly passed its lab check on crystals. r²SCAN (or PBEsol, for three with moments) was off by a factor of 1.32 on average, where our limit for passing is 1.35, against the measured residual resistivities of 21 crystals with 2 to 26% of vacancies or solutes. It gave 0.6 to 1.3 times the measured value, but 3.5 times for one nitride whose perfect crystal is unstable. It put in the right order all ten pairs that differ only in amount, and whose measured values differ by over 20%. None had interstitials or exchanged atoms, and none was of NiAl, TiN, Ru, Mo, Rh or Ir."], "members": [{"member": "2.9 for each 100 of all its sites", "r²SCAN": 22.0, "PBEsol": 21.9, "LDA": 21.8}, {"member": "5.8 for each 100 of all its sites", "r²SCAN": 51.6, "PBEsol": 50.8, "LDA": 50.3}], "agreement": {"margin": 2.0, "all methods": {"on_each_member's_sign": {"agree": 2, "disagree": 0}, "on_each_pair's_order": {"agree": 1, "disagree": 0}}, "PBEsol against r²SCAN": {"on_each_member's_sign": {"agree": 2, "disagree": 0}, "on_each_pair's_order": {"agree": 1, "disagree": 0}, "mean_difference": -0.45, "mean_absolute_difference_as_percent_of_the_mean_size": 1.2, "mean_absolute_difference_in_changes_between_members_as_percent_of_their_mean_size": 2.4}, "LDA against r²SCAN": {"on_each_member's_sign": {"agree": 2, "disagree": 0}, "on_each_pair's_order": {"agree": 1, "disagree": 0}, "mean_difference": -0.75, "mean_absolute_difference_as_percent_of_the_mean_size": 2.0, "mean_absolute_difference_in_changes_between_members_as_percent_of_their_mean_size": 3.7}}}]}